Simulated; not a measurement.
{"formula": "SiP2", "space_group": "Pbam", "property": "point defect", "of": {"defect": "N on P's site", "site": ["P", "4h", 0.0422, 0.8849, 0.5]}, "method": {"name": "HSE06 supercell at one k-point, with the atoms held where r²SCAN+rVV10 left them after a search in PBEsol, and corrected for its size", "program": "VASP 6.6.1, with our DFT code for the band gap and the permittivities, and pydefect 0.10.1 for the correction", "known_error": "This sort of defect wasn't checked systematically, but donors' levels deeper than 0.1 eV were 0.3 eV from measured ones on average, and anion vacancies' 0.5 eV."}, "notes": ["Charges from +2 to −2 were calculated, in a supercell of 72 atoms whose images lie 9.9 Å apart. There, at one mean-value k-point, away from Γ, VASP relaxed 19 defect structures with PBEsol, and then, with r²SCAN+rVV10, the best at each charge that the defect held. A relaxation stops, often at its first step in the second functional, once it is predicted to gain under 4 meV more in the first or 8 meV in the second, and that gain is counted. One that runs out of steps may have up to 50 meV left. The size correction (after Kumagai and Oba) uses a static permittivity of 7.4 to 10.9 by axis. Of three sites it is on the one that is lowest at a charge of 0, by 0.07 and 1.46 eV in PBEsol. Its other charges were started only there, and on another site its levels may differ. Of the four sites that P has, only three were calculated.", "VASP then ran HSE06 on one of the defect's structures and on the perfect cell, with the atoms held. Those are the states that were stable in r²SCAN or might become so, and the hybrid hasn't tested any other charge. The valence-band top is the perfect cell's highest level, moved by r²SCAN's step from its k-point to the true top, and the gap of 1.9 eV is HSE06's by our DFT code.", "An electron that might trap itself beside it wasn't sought. Only the nearest neighbours are listed, so longer bonds may be left out.", "The remaining notes are on the crystal's structure and ground state.", "The gap in r²SCAN+rVV10 is typically 20 to 30% too narrow, by our tests."], "values": {"host_band_gap_eV": 1.88, "stable_charges": [0], "transition_levels": []}, "structure": {"cell": {"a": 9.917, "b": 14.535, "c": 3.439}, "sites": [["Si", "4g", 0.093, 0.1505, 0], ["Si", "4h", 0.1895, 0.7661, 0.5], ["P", "4g", 0.1709, 0.2959, 0], ["P", "4g", 0.2277, 0.5529, 0], ["P", "4h", 0.0422, 0.8849, 0.5], ["P", "4h", 0.1109, 0.6145, 0.5]], "relaxed_in": "r²SCAN+rVV10", "starting_structure": "a calculated one from the Materials Project"}, "ground_state": {"method": "r²SCAN+rVV10", "program": "our DFT code", "energy_above_hull_meV_per_atom": 23, "magnetic_order": "none"}, "notes_on_the_results": {"notes": ["The defect is neutral at every Fermi level, with no level found in the gap. No positive state was found to be stable in the gap. No negative state was found to be stable in the gap.", "Counting from the valence-band top, the study from r²SCAN+rVV10's energies, in the same gap, has no level in the gap.", "At a charge of 0, it has 3 Si at 1.80 Å, where P had 3 Si at 2.25 Å, and lies 0.7 Å off the site.", "The remaining notes are on the crystal's structure and ground state.", "The crystal lies 23 meV per atom above another structure of this formula, a measured one (COD 8104412) in space group Pa-3, whose strongest bonds, judged by their lengths, form a three-dimensional network."]}, "run_times": {"this_property": ["Our DFT code, r²SCAN single point (24 atoms, 20 k-points): 10 s on 4 vCPUs (AMD EPYC).", "Our DFT code, r²SCAN single point (24 atoms, 84 k-points): 7 s on 16 vCPUs (AMD EPYC).", "Our DFT code, r²SCAN single point with band energies, 2 runs (24 atoms, 20 k-points): 8 s (bands at 24 k-points) and 10 s (bands at 43 k-points) on 16 vCPUs (AMD EPYC).", "Our DFT code, r²SCAN single point with band energies, 2 runs (24 atoms): 11 s (20 k-points, bands at 7 k-points) and 17 s (42 k-points, bands at 4 k-points) on 4 vCPUs.", "Our DFT code, HSE06 single point with band energies (24 atoms, 32 k-points, bands at 4 k-points): 3.3 min on 32 vCPUs (Intel Xeon).", "Our DFT code, r²SCAN DFPT Γ-point phonons, permittivity and Born charges with their ground state (24 atoms, 60 k-points, further k-points of its own for the field's response): 89 s on 16 vCPUs (AMD EPYC).", "pydefect, finite-size charge corrections, 15 runs: 2 s each on 4 vCPUs (AMD EPYC), summing to 30 s.", "Its runs, timed or not, include those on the perfect crystal, and the semilocal search for the defect's structures."]}}